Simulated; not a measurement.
{"formula": "CaFeGe2O6", "space_group": "C2/c", "property": "phonon spectrum", "method": {"name": "harmonic phonons by finite displacements in r²SCAN+U", "program": "Our DFT code for the forces and phonopy 4.13 for the interpolation, with our own scripts for the force constants and sums", "known_error": "In our tests of r²SCAN, 11 of 136 crystals with a measured structure had an imaginary mode, and in 7 crystals whose lowest mode was at 20i to 73i cm⁻¹, VASP's lay within 9 cm⁻¹ of it."}, "notes": ["The force constants are from frozen waves at 6 distinct wavevectors, on a superlattice that is at least 10 Å across.", "The LO–TO splitting is from Born charges and ε∞ found by perturbation theory in our DFT code with PBEsol+U, on the crystal as relaxed in PBEsol+U, with a U of 3.5 eV on Fe, so the longitudinal modes and the highest frequency are less sure than the rest.", "The optical frequencies at Γ are without the shift of the longitudinal modes.", "The zone's boundary is listed only where a wave doubles the cell.", "The dispersion's lines are in the reciprocal axes of the conventional cell, and run from Γ up to the wave that doubles the primitive cell. A point with * is interpolated, which is least sure for the lowest branches, and can make a real mode imaginary. At ζ = 0 the longitudinal modes have their shift for that direction.", "A negative frequency is an imaginary one.", "Wavevectors q are in the reciprocal axes of the conventional cell.", "The remaining notes are on the crystal's structure and ground state.", "In our tests on oxides, the gap in r²SCAN with a U missed measured ones by 0.5 eV on average, and was about as often too wide as too narrow.", "r²SCAN+U can choose the wrong magnetic order, or give one to a crystal that really has none."], "caution": "Some of these results are doubtful; see the notes after them.", "values": {"has_imaginary_modes": true, "most_imaginary_frequency_cm-1": -189, "most_imaginary_at": "q = (1, 0, 0)", "highest_frequency_cm-1": 886, "optical_frequencies_at_gamma_cm-1": [84, 91, 93, 139, 140, 146, 147, 149, 153, 156, 161, 184, 195, 197, 197, 224, 231, 234, 236, 249, 252, 256, 270, 271, 280, 285, 290, 290, 305, 312, 328, 340, 347, 362, 372, 385, 395, 411, 422, 422, 435, 492, 493, 512, 538, 706, 707, 729, 749, 761, 791, 797, 808, 809, 825, 832, 837], "highest_longitudinal_frequency_at_gamma_cm-1": 865, "frequencies_at_zone_boundary_cm-1": {"q = (1, 0, 0)": [-189, 76, 80, 88, 92, 94, 98, 140, 146, 156, 157, 164, 164, 182, 186, 187, 204, 220, 222, 223, 224, 227, 252, 256, 258, 263, 266, 276, 287, 289, 305, 310, 328, 330, 333, 348, 360, 374, 380, 387, 395, 424, 436, 453, 498, 504, 512, 546, 707, 707, 746, 752, 757, 766, 795, 804, 815, 825, 835, 886], "q = (1/2, 1/2, 0)": [-106, 62, 70, 80, 82, 113, 120, 123, 135, 151, 153, 166, 169, 170, 179, 189, 207, 207, 214, 224, 230, 239, 246, 249, 265, 267, 280, 282, 284, 290, 296, 314, 316, 328, 340, 342, 368, 373, 390, 392, 414, 431, 436, 439, 490, 509, 515, 542, 706, 707, 743, 744, 770, 790, 793, 805, 827, 831, 831, 872], "q = (1, 0, 1/2)": [67, 67, 107, 107, 134, 134, 144, 144, 147, 147, 161, 161, 169, 169, 185, 185, 196, 196, 217, 217, 233, 233, 244, 244, 265, 265, 276, 276, 283, 283, 305, 305, 328, 328, 344, 344, 368, 368, 381, 381, 414, 414, 451, 451, 494, 494, 533, 533, 736, 736, 747, 747, 756, 756, 813, 813, 814, 814, 843, 843], "q = (0, 0, 1/2)": [86, 86, 100, 100, 115, 115, 123, 123, 152, 152, 170, 170, 177, 177, 189, 189, 209, 209, 214, 214, 229, 229, 241, 241, 259, 259, 274, 274, 294, 294, 323, 323, 326, 326, 344, 344, 362, 362, 393, 393, 425, 425, 461, 461, 498, 498, 526, 526, 720, 720, 752, 752, 790, 790, 801, 801, 826, 826, 830, 830], "q = (1/2, 1/2, 1/2)": [91, 95, 107, 112, 113, 119, 125, 139, 140, 154, 159, 166, 173, 177, 190, 200, 205, 206, 219, 221, 222, 233, 237, 247, 255, 263, 274, 278, 281, 290, 304, 320, 334, 334, 343, 344, 360, 364, 377, 382, 424, 433, 440, 460, 493, 509, 526, 530, 723, 733, 740, 744, 784, 784, 802, 806, 816, 826, 831, 841]}, "dispersion_cm-1": {"(ζ, 0, 0)": {"ζ = 0": [0, 0, 0, 84, 91, 110, 139, 140, 146, 147, 153, 156, 160, 161, 184, 195, 197, 197, 229, 231, 234, 236, 252, 256, 257, 270, 280, 285, 290, 290, 296, 305, 328, 332, 342, 347, 362, 379, 385, 395, 411, 422, 422, 435, 492, 512, 516, 538, 707, 707, 729, 749, 791, 793, 797, 808, 825, 832, 837, 857], "ζ = 1/2*": [-103, 34, 53, 83, 102, 107, 110, 114, 141, 153, 157, 157, 171, 176, 181, 183, 195, 207, 217, 227, 237, 249, 252, 252, 261, 264, 271, 278, 289, 298, 305, 307, 319, 336, 337, 348, 363, 368, 383, 399, 404, 418, 422, 448, 498, 511, 511, 540, 707, 708, 738, 751, 767, 782, 802, 809, 813, 831, 833, 875], "ζ = 1": [-189, 76, 80, 88, 92, 94, 98, 140, 146, 156, 157, 164, 164, 182, 186, 187, 204, 220, 222, 223, 224, 227, 252, 256, 258, 263, 266, 276, 287, 289, 305, 310, 328, 330, 333, 348, 360, 374, 380, 387, 395, 424, 436, 453, 498, 504, 512, 546, 707, 707, 746, 752, 757, 766, 795, 804, 815, 825, 835, 886]}, "(0, ζ, 0)": {"ζ = 0": [0, 0, 0, 84, 91, 93, 139, 140, 146, 147, 149, 156, 156, 161, 195, 197, 197, 199, 224, 231, 235, 236, 249, 252, 256, 270, 271, 280, 289, 290, 290, 310, 312, 328, 340, 347, 372, 385, 387, 411, 421, 422, 435, 456, 493, 506, 512, 538, 706, 707, 729, 761, 766, 791, 797, 809, 825, 830, 832, 865], "ζ = 1/2*": [-112, 54, 60, 81, 99, 101, 119, 129, 131, 147, 161, 163, 167, 182, 191, 192, 200, 212, 216, 218, 231, 239, 242, 242, 264, 270, 272, 274, 287, 292, 302, 309, 315, 329, 337, 343, 364, 377, 378, 403, 420, 427, 439, 447, 492, 509, 511, 545, 706, 707, 733, 759, 767, 772, 800, 809, 815, 828, 835, 880], "ζ = 1": [-189, 76, 80, 88, 92, 94, 98, 140, 146, 156, 157, 164, 164, 182, 186, 187, 204, 220, 222, 223, 224, 227, 252, 256, 258, 263, 266, 276, 287, 289, 305, 310, 328, 330, 333, 348, 360, 374, 380, 387, 395, 424, 436, 453, 498, 504, 512, 546, 707, 707, 746, 752, 757, 766, 795, 804, 815, 825, 835, 886]}, "(0, 0, ζ)": {"ζ = 0": [0, 0, 0, 84, 91, 93, 139, 140, 147, 147, 151, 153, 156, 161, 184, 197, 197, 199, 225, 231, 234, 236, 249, 252, 256, 270, 273, 280, 285, 290, 290, 305, 314, 328, 347, 362, 371, 385, 395, 411, 422, 422, 435, 459, 492, 496, 512, 538, 707, 729, 746, 749, 779, 791, 797, 808, 825, 829, 832, 837], "ζ = 1/4*": [44, 49, 96, 98, 119, 126, 129, 133, 138, 144, 152, 156, 166, 170, 176, 184, 193, 198, 221, 224, 239, 243, 245, 253, 258, 269, 270, 280, 290, 296, 302, 316, 318, 328, 332, 358, 364, 380, 396, 396, 420, 425, 449, 462, 495, 497, 518, 534, 713, 725, 748, 752, 784, 791, 798, 806, 824, 829, 830, 834], "ζ = 1/2": [86, 86, 100, 100, 115, 115, 123, 123, 152, 152, 170, 170, 177, 177, 189, 189, 209, 209, 214, 214, 229, 229, 241, 241, 259, 259, 274, 274, 294, 294, 323, 323, 326, 326, 344, 344, 362, 362, 393, 393, 425, 425, 461, 461, 498, 498, 526, 526, 720, 720, 752, 752, 790, 790, 801, 801, 826, 826, 830, 830]}}, "density_of_states": {"bin_width_cm-1": 50, "percent_of_modes": [1, 5, 10, 12, 11, 11, 9, 7, 6, 3, 5, 0, 0, 0, 5, 5, 8, 1], "percent_imaginary": 0.7}, "mean_frequency_cm-1": null, "zero_point_energy_meV_per_atom": null, "vibrational_entropy_J_per_K_mol_atoms": null, "isochoric_heat_capacity_J_per_K_mol_atoms": null}, "structure": {"cell": {"a": 10.187, "b": 9.056, "c": 5.434, "beta": 103.83}, "sites": [["Ca", "4e", 0, 0.1948, 0.25], ["Fe", "4e", 0, 0.588, 0.25], ["Ge", "8f", 0.2139, 0.0985, 0.7714], ["O", "8f", 0.1117, 0.4053, 0.142], ["O", "8f", 0.1323, 0.258, 0.652], ["O", "8f", 0.1427, 0.0332, 0.0233]], "relaxed_in": "r²SCAN+U (U = 2.5 eV on Fe)", "starting_structure": "a calculated one from the Materials Project"}, "ground_state": {"method": "r²SCAN+U", "program": "our DFT code", "energy_above_hull_meV_per_atom": 6, "magnetic_order": "antiferromagnetic"}, "notes_on_the_results": {"notes": ["There are imaginary modes at 2 of the 6 wavevectors that were calculated. The lowest calculated mode is 189i cm⁻¹ at the zone-boundary point q = (1, 0, 0). It has 78% of its kinetic energy on O and 11% on Ge. O moves furthest. So the crystal would distort at 0 K, unless zero-point motion prevents it. Heat can make such a structure stable, which harmonic phonons can't show.", "The sums over the modes don't count as values, since they need every mode to be real. With every imaginary mode, which is 0.7% of all, taken as a real one of the same size, the sums over the zone give a mean frequency of 371 cm⁻¹, a zero-point energy of 69.0 meV per atom, and at 298 K an entropy of 19.6 and a heat capacity of 18.8 J/(K·mol of atoms). The lowest gap in the spectrum runs from 465 to 490 cm⁻¹.", "The forces are those of its calculated antiferromagnetic order at 0 K."]}, "run_times": {"this_property": ["Our DFT code, r²SCAN+U single point, 139 runs (spin-polarised): from 35 s (40 atoms, 48 k-points) to 5.0 min (80 atoms, 24 k-points) on 16 vCPUs, summing to 4.8 h.", "Our DFT code, PBEsol+U single point, 2 runs (40 atoms, 20 k-points, spin-polarised): 32 to 35 s each on 4 vCPUs (AMD EPYC).", "Our DFT code, PBEsol+U single point (40 atoms, 84 k-points, spin-polarised): 25 s on 16 vCPUs (AMD EPYC).", "Our DFT code, PBEsol+U search for the lowest filling of the orbitals (40 atoms, 6 k-points, spin-polarised, light settings): 92 s on 4 vCPUs (AMD EPYC).", "Our DFT code, PBEsol+U relaxation (40 atoms, 20 k-points, spin-polarised, 6 steps): 21 s on 16 vCPUs (AMD EPYC).", "Our DFT code, PBEsol+U single point with band energies, 2 runs (40 atoms, 84 k-points, spin-polarised): 36 s (bands at 21 k-points) and 52 s (bands at 59 k-points) on 16 vCPUs (AMD EPYC).", "Our DFT code, PBEsol+U DFPT permittivity and Born charges with their ground state (40 atoms, 54 k-points, 96-point k-mesh for the field's response in a reduced basis, spin-polarised): 14 min on 32 vCPUs (AMD EPYC).", "phonopy, phonon spectrum and thermal properties from given force constants (20 atoms): 8 s on 4 vCPUs (AMD EPYC).", "phonopy, phonon density of states from given force constants (20 atoms): 3 s on 4 vCPUs (AMD EPYC).", "phonopy, phonon dispersion from given force constants (20 atoms): 2 s on 4 vCPUs (AMD EPYC).", "Together these used 86 vCPU-hours."]}}